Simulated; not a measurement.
{"title": "On β-ZrF₄(-111), Sn(acac)₂ hands one acac to one Zr atom, and leaves with one of the surface's halogen atoms", "sort": "barrier of a ligand exchange", "process": "A model of a step in thermal atomic layer etching. Materials and reagents are varied systematically, so this pair needn't be a known or workable etch.", "equation": "F* + Sn(acac)₂ → acac* + SnF(acac)", "notation": "A star marks what is bound to the surface. Each gas is the one written molecule, though some would condense or form dimers, as those of Al and Ga do strongly. acac is acetylacetonate.", "surface": "β-ZrF₄(-111). The reacting atom is one of the top Zr atoms, chosen for its low coordination. It starts with 6 F as neighbours, of which 1 F is terminal. Only paths that hand the ligand to that atom were searched.", "series": [{"series": "On fluorides and fluorinated surfaces, Sn(acac)₂ hands one acac to a metal atom, and leaves with one of the surface's halogen atoms", "what_changes": "the surface", "here": "β-ZrF₄(-111)"}, {"series": "On surfaces of ZrF₄, Sn(acac)₂ hands one acac to a metal atom, and leaves with one of the surface's halogen atoms", "what_changes": "the face or the site", "here": "β-ZrF₄(-111)"}], "method": {"slab": "The slab was cut from the crystal, at r²SCAN+rVV10's lattice, as a stoichiometric and nonpolar one whose ending the learned potential PET-MAD chose. Both its sides were relaxed in r²SCAN+rVV10 before its lowest atoms were held. For this record DFT relaxed all but the 40 held atoms of the slab's 135 (Zr₂₇F₁₀₈), in a periodic cell of 12.59 by 15.35 Å at 112° (1.80 nm²) that is 30 Å high.", "dft": "Plane-wave PAW DFT, with a cutoff of 570 eV (around which the plane waves fade out), the Γ point alone, Gaussian smearing of 0.02 eV and a dipole correction. Each gas is one molecule in a box, at the same cutoff. Structures were converged on r²SCAN+rVV10's own forces, to 0.03 eV/Å unless a doubt says otherwise, by our optimiser, in which a learned potential only chooses the next point. Each energy is then a single point with a search for lower electronic states, magnetic ones included. The values in HSE06-D3(BJ), rev-vdW-DF2, RPBE and ωB97M-V are such single points on r²SCAN+rVV10's structures, and not those methods' own minima or saddles. RPBE has no dispersion term, so can put a state that dispersion binds, as it does a large adsorbed molecule, far too high.", "search": "Paths were searched with the potential PET-MAD (PET-MAD-S 1.6, learned from r²SCAN without spin), with D3(BJ) added. From 60 choices of reacting atoms it relaxed 224 poses with the bonds half made, tried to climb from 44 of them to saddles, and drove the bonds from 20 other starts, and found 18 paths, repeats included. The choices were of these sorts: Sn goes to a terminal F of the same Zr atom; Sn goes to a terminal F that isn't bonded to that Zr atom; Sn goes to a bridging F of the same Zr atom. 2 of the lowest paths were then tried in DFT. The record gives one that runs downhill from the gas if there is one, and otherwise the lowest, preferring those without side reactions. A lower path, or another reaction altogether, may exist. Any barrier between the gas and the path's start wasn't searched for in DFT. Where a path's products lie above its saddle, it was ranked mostly by their energy in the potential. The potential also searched for deeper bound states, from about 30 starts in which the ligand had already passed. DFT relaxed the deeper bound state itself from a given start, which one of this case's own DFT runs had met and passed over.", "warnings": "The optimiser's points go through the program's interface for dynamics, which can warn of a trajectory's energy whenever the search jumps to an unrelated structure. A real change of electronic state at a given structure shows against its single point, and is then listed as a doubt."}, "known_errors": ["This sort missed our check against the temperatures at which chlorosilanes begin to exchange Cl for F on fluoride powders, which tests only an order. Over 14 cases, the path's highest point over the free reagent in r²SCAN+rVV10 put 16 of 22 like pairs (73%) in the measured order, where the mark was 75% and chance gives 50%. No other reagent or sort of surface was tested. Si(CH₃)₄, which doesn't react, lay above SiCl₄ on 5 of the 5 fluorides that have both values, where the mark was 5 of 6. No single step's measured barrier was found.", "A search with twice the effort and another seed led DFT to a highest saddle or a product over 0.1 eV lower in 8 of 28 repeated cases (by up to 1.19 eV), and to another sort of outcome in 3. On bare oxides alone, it found a lower one in 4 of 7. A finer k-mesh changed 14 cases' energies by 0.003 eV on average (0.4% of their mean size), and by at most 0.01.", "Molecules and crystals passed our check of the changes between like cases, against measured or tabulated enthalpies, which include the vibrations that these energies lack. r²SCAN+rVV10's mean errors, with their shares of the enthalpies' mean size, were 0.17 eV (5%) for 19 sublimations of halides, 0.10 eV (9%) for 13 gaseous dimers and adducts, 0.31 eV (33%) for 9 gas reactions that each exchange two to four F for Cl (half of it from InF₃ alone) and 0.33 eV (35%) for 4 reactions that form gaseous acetylacetonates. In the first two groups its values mostly lie above the enthalpies. On r²SCAN+rVV10's structures the four shares were 4, 8, 50 and 52% in HSE06-D3(BJ); 11, 10, 39 and 46% in rev-vdW-DF2; 43, 42, 41 and 53% in RPBE; 4, 5, 35 and 24% in ωB97M-V.", "Energies are electronic ones, extrapolated to no smearing, with no zero-point, thermal or entropy terms and no spin–orbit coupling. They hold for this slab and coverage, and the slab's size wasn't varied for this case."], "doubts": ["Some of these results are doubtful; see the notes after them."], "reacting_bonds": {"site_and_mechanism": "Sn goes to a terminal F of the same Zr atom", "bonds_to_form": ["O143–Zr17", "Sn136–F112"], "bonds_to_break": ["Sn136–O137", "Sn136–O143"], "bonds_free_to_break_or_stay": ["F112–Zr17"]}, "outcome": "No barrier was found along this path. DFT followed it downhill to the reacted state. It starts 0.31 eV below the reactants apart, with the gas's nearest atom 3.2 Å from one of the surface's. This path's largest rise is from the path's end to the products apart. Off this path, a larger rise is the leaving molecule's desorption (with any later settling of the surface), after the exchange, from the most strongly bound state that was found.", "values": [{"quantity": "barrier from the path's start to its end", "definition": "No saddle was found, in r²SCAN+rVV10. The other methods didn't test that.", "eV": {"r²SCAN+rVV10": 0.0}}, {"quantity": "largest rise", "definition": "Each method's own largest rise from one state to a later one, between the reactants and the products, among the path's states that it calculated. In r²SCAN+rVV10 it's from the path's end to the products apart.", "eV": {"r²SCAN+rVV10": 1.35, "HSE06-D3(BJ)": 1.27, "rev-vdW-DF2": 1.12, "RPBE": 0.0, "ωB97M-V": 1.4}, "agreement": "The slab's 4 methods with dispersion span 0.28 eV, or 21% of r²SCAN+rVV10's value."}, {"quantity": "reaction energy", "definition": "The energy of the products apart less that of the reactants apart. It's negative where the step releases energy. The surface after was relaxed from this path's end, and may not be in its lowest form.", "eV": {"r²SCAN+rVV10": -0.63, "HSE06-D3(BJ)": -0.66, "rev-vdW-DF2": -0.51, "RPBE": -0.3, "ωB97M-V": -0.62}, "agreement": "The slab's 4 methods with dispersion agree on the sign, and span 0.15 eV, or 24% of r²SCAN+rVV10's value. RPBE, without dispersion, has the same sign as r²SCAN+rVV10."}, {"quantity": "reaction energy before anything leaves", "definition": "The energy of the path's end less that of the reactants apart.", "eV": {"r²SCAN+rVV10": -1.98, "HSE06-D3(BJ)": -1.92, "rev-vdW-DF2": -1.63, "RPBE": -0.04, "ωB97M-V": -2.03}, "agreement": "The slab's 4 methods with dispersion agree on the sign, and span 0.40 eV, or 20% of r²SCAN+rVV10's value. RPBE, without dispersion, has the same sign as r²SCAN+rVV10."}, {"quantity": "desorption energy of what leaves", "definition": "The energy of the products apart less that of the path's end. It includes the surface's relaxation afterwards, and no barrier to it was searched for.", "eV": {"r²SCAN+rVV10": 1.35, "HSE06-D3(BJ)": 1.27, "rev-vdW-DF2": 1.12, "RPBE": -0.26, "ωB97M-V": 1.4}, "agreement": "The slab's 4 methods with dispersion agree on the sign, and span 0.28 eV, or 21% of r²SCAN+rVV10's value. RPBE, without dispersion, has the opposite sign to r²SCAN+rVV10."}, {"quantity": "energy of the deepest bound state that was found", "definition": "From the reactants apart. DFT relaxed it from a given start. The way into it wasn't calculated. In it the exchange is done, and the molecule that is to leave is still adsorbed. It has the bonds Zr17–F112 2.08, Zr17–O137 2.16, Zr17–O143 2.07, F112–Sn136 2.12, Sn136–O151 2.12 and Sn136–O157 2.14 Å.", "eV": {"r²SCAN+rVV10": -2.13, "HSE06-D3(BJ)": -2.12, "rev-vdW-DF2": -1.74, "RPBE": 0.11, "ωB97M-V": -2.17}, "agreement": "The slab's 4 methods with dispersion agree on the sign, and span 0.43 eV, or 20% of r²SCAN+rVV10's value. RPBE, without dispersion, has the opposite sign to r²SCAN+rVV10."}, {"quantity": "rise from that state", "definition": "The energy of the leaving gas and the surface after the step, less that state's. It is the leaving molecule's desorption (with any later settling of the surface), after the exchange, from the most strongly bound state that was found. It matters only if the molecule reaches that state. The other values count from the path's own states.", "eV": {"r²SCAN+rVV10": 1.5, "HSE06-D3(BJ)": 1.47, "rev-vdW-DF2": 1.23, "RPBE": -0.42, "ωB97M-V": 1.55}, "agreement": "The slab's 4 methods with dispersion span 0.32 eV, or 21% of r²SCAN+rVV10's value. RPBE, without dispersion, has the opposite sign to r²SCAN+rVV10."}], "notes": ["DFT also converged a saddle of a proposed path, at -1.34 eV from the reactants apart, which isn't on the path that is given."], "states": {"about": "All of these are r²SCAN+rVV10's, unless a key names another method. An atom's number is its place in the cell, and a bonded neighbour is any atom within about 1.3 times the sum of the covalent radii, which at a saddle can be a mere contact. Energies count from the surface before the step, with any arriving gas far away. Stiff vibrations are the harmonic ones above 1300 cm⁻¹, of the atoms around the reacting bonds alone. A slab's gap and edges are those of the whole thin slab at its k-points, surface states and underside included, so they aren't the material's own. Where a molecule has no bound empty level, its LUMO is a state of its box. The dipole is the whole cell's, and is positive where its positive end is on top.", "in_order": [{"state": "the surface before the step", "is": "a minimum", "lengths_Å": {"F112–Zr17": 1.88}, "bonded_neighbours_Å": {"Zr17": "F112 1.88, F49 1.99, F70 2.06, F61 2.09, F73 2.10, F77 2.11", "F112": "Zr17 1.88"}, "bader_charges_e": {"Zr17": 2.89, "F112": -0.66}, "gap_eV": {"r²SCAN+rVV10": 5.53, "HSE06-D3(BJ)": 7.02}, "band_edges_from_the_vacuum_eV": {"r²SCAN+rVV10": {"highest_filled": -10.1, "lowest_empty": -4.57}, "HSE06-D3(BJ)": {"highest_filled": -11.23, "lowest_empty": -4.21}}, "dipole_e_Å": 0.5}, {"state": "the arriving gas", "is": "a molecule of SnC₁₀H₁₄O₄", "lengths_Å": {"Sn136–O137": 2.26, "Sn136–O143": 2.15}, "stiff_vibrations_per_cm": [1402, 1562], "bonded_neighbours_Å": {"Sn136": "O143 2.15, O157 2.15, O137 2.26, O151 2.26", "O137": "C138 1.26, Sn136 2.26", "O143": "C141 1.28, Sn136 2.15"}, "bader_charges_e": {"Sn136": 1.45, "O137": -1.24, "O143": -1.25}, "homo_lumo_gap_eV": {"r²SCAN+rVV10": 3.75, "HSE06-D3(BJ)": 4.62}}, {"state": "the path's start", "is": "no minimum, but the point from which DFT's free relaxation began, as the potential's search placed it", "energy_eV": -0.31, "lengths_Å": {"O143–Zr17": 4.76, "Sn136–F112": 3.69, "Sn136–O137": 2.28, "Sn136–O143": 2.15, "F112–Zr17": 1.88}}, {"state": "the path's end", "is": "a minimum", "energy_eV": -1.98, "lengths_Å": {"O143–Zr17": 2.11, "Sn136–F112": 2.15, "Sn136–O137": 2.73, "Sn136–O143": 4.18, "F112–Zr17": 2.06}, "stiff_vibrations_per_cm": [1356, 1523], "bonded_neighbours_Å": {"Zr17": "F112 2.06, F70 2.10, F49 2.14, F77 2.15, F61 2.19, F73 2.25, O143 2.11, O137 2.22", "F112": "Zr17 2.06, Sn136 2.15", "Sn136": "O151 2.13, O157 2.13, F112 2.15", "O137": "C138 1.28, Zr17 2.22", "O143": "C141 1.28, Zr17 2.11"}, "bader_charges_e": {"Zr17": 2.89, "F112": -0.74, "Sn136": 1.52, "O137": -1.24, "O143": -1.22}, "gap_eV": {"r²SCAN+rVV10": 3.27, "HSE06-D3(BJ)": 4.13}, "dipole_e_Å": 2.07, "other_bonds_since_the_reactants": "Zr17–O137 formed"}, {"state": "the surface after the step", "is": "a minimum", "lengths_Å": {"O143–Zr17": 2.07}, "stiff_vibrations_per_cm": [1348, 1538], "bonded_neighbours_Å": {"Zr17": "F49 2.05, F70 2.11, F77 2.12, F61 2.14, F73 2.16, O143 2.07, O137 2.08", "O137": "C138 1.28, Zr17 2.08", "O143": "C141 1.29, Zr17 2.07"}, "bader_charges_e": {"Zr17": 2.86, "O137": -1.22, "O143": -1.22}, "gap_eV": {"r²SCAN+rVV10": 3.61, "HSE06-D3(BJ)": 4.49}, "band_edges_from_the_vacuum_eV": {"r²SCAN+rVV10": {"highest_filled": -6.93, "lowest_empty": -3.32}, "HSE06-D3(BJ)": {"highest_filled": -7.43, "lowest_empty": -2.93}}, "dipole_e_Å": 1.77, "other_bonds_since_the_reactants": "Zr17–O137 formed"}, {"state": "the leaving gas", "is": "a molecule of SnC₅H₇O₂F", "lengths_Å": {"Sn136–F112": 1.96}, "bonded_neighbours_Å": {"F112": "Sn136 1.96", "Sn136": "F112 1.96, O151 2.13, O157 2.13"}, "bader_charges_e": {"F112": -0.76, "Sn136": 1.44}, "homo_lumo_gap_eV": {"r²SCAN+rVV10": 3.84, "HSE06-D3(BJ)": 4.66}}]}, "structures": {"about": "Positions in Å of the reacting groups and the atoms that hold them, with the vacuum along +z. The minima and saddles are r²SCAN+rVV10's. The slab is periodic in its plane, so two bonded atoms may be printed a cell apart.", "the path's start": "Zr17 1.15 2.70 14.75; F49 -0.50 1.56 14.67; F61 -0.10 4.36 14.44; F70 2.49 1.15 14.53; F73 2.73 4.02 14.42; F77 0.91 2.78 12.65; F112 1.19 2.90 16.62; Sn136 2.32 1.77 19.94; O137 3.27 -0.26 19.58; C138 4.44 -0.53 19.18; C139 4.87 -1.96 19.27; C140 5.33 0.41 18.62; C141 5.03 1.75 18.37; C142 6.08 2.65 17.78; O143 3.91 2.33 18.61; H144 5.95 -2.08 19.19; H145 4.40 -2.52 18.46; H146 4.51 -2.39 20.21; H147 6.31 0.06 18.34; H148 5.62 3.31 17.05; H149 6.91 2.10 17.34; H150 6.47 3.28 18.59; O151 2.62 3.96 20.40; C152 3.68 4.49 20.85; C153 3.86 5.96 20.57; C154 4.67 3.81 21.58; C155 4.60 2.46 21.95; C156 5.63 1.90 22.88; O157 3.72 1.62 21.57; H158 2.94 6.48 20.83; H159 4.01 6.09 19.50; H160 4.70 6.39 21.11; H161 5.50 4.38 21.96; H162 6.16 1.09 22.38; H163 5.13 1.46 23.74; H164 6.35 2.65 23.22", "the path's end": "Zr17 1.05 2.61 14.94; F49 -0.75 1.50 14.59; F61 -0.08 4.40 14.36; F70 2.39 1.12 14.28; F73 2.57 4.07 14.17; F77 0.77 2.62 12.81; F112 -0.18 3.20 16.48; Sn136 -1.14 1.89 17.90; O137 0.92 0.94 16.39; C138 1.87 0.26 16.92; C139 1.51 -1.09 17.43; C140 3.16 0.77 17.08; C141 3.44 2.13 16.88; C142 4.74 2.73 17.27; O143 2.59 2.93 16.34; H144 2.39 -1.67 17.72; H145 0.96 -1.62 16.65; H146 0.85 -0.99 18.30; H147 3.92 0.15 17.54; H148 5.36 2.77 16.37; H149 5.27 2.13 18.01; H150 4.59 3.75 17.62; O151 -2.04 3.77 18.36; C152 -1.41 4.85 18.62; C153 -2.20 6.10 18.44; C154 -0.08 4.92 19.06; C155 0.76 3.83 19.31; C156 2.11 4.07 19.90; O157 0.47 2.60 19.10; H158 -3.17 6.01 18.94; H159 -2.42 6.23 17.37; H160 -1.68 6.99 18.80; H161 0.32 5.90 19.24; H162 2.84 3.43 19.40; H163 2.09 3.77 20.95; H164 2.42 5.11 19.84", "the deeper bound state": "Zr17 1.01 2.54 14.98; F49 -0.78 1.46 14.56; F61 -0.03 4.37 14.35; F70 2.43 1.12 14.32; F73 2.63 4.02 14.18; F77 0.76 2.58 12.82; F112 -0.27 3.15 16.50; Sn136 -2.03 4.04 17.28; O137 0.89 0.86 16.32; C138 1.80 0.27 16.99; C139 1.49 -1.12 17.45; C140 3.04 0.86 17.29; C141 3.28 2.20 17.04; C142 4.54 2.88 17.48; O143 2.45 2.95 16.40; H144 2.06 -1.39 18.33; H145 1.78 -1.80 16.64; H146 0.42 -1.23 17.61; H147 3.77 0.29 17.85; H148 5.18 2.98 16.60; H149 5.07 2.31 18.24; H150 4.31 3.89 17.83; O151 -1.06 5.81 16.66; C152 0.08 6.26 17.07; C153 0.62 7.43 16.32; C154 0.83 5.72 18.12; C155 0.43 4.70 18.98; C156 1.37 4.18 20.02; O157 -0.73 4.14 18.97; H158 -0.18 8.14 16.11; H159 0.99 7.05 15.36; H160 1.44 7.91 16.83; H161 1.81 6.14 18.27; H162 1.66 3.16 19.73; H163 0.87 4.12 20.98; H164 2.27 4.79 20.10"}, "notes_on_the_results": {"doubts": ["Off the path, the search met a minimum at -1.93 eV in r²SCAN+rVV10, in which bonds have already changed (Sn136–O137 parted). So there may be an easier way, and no value counts from it."]}, "run_times": ["search for a molecule's low forms with the learned potential OrbMol-v2, 2 runs (16 to 29 atoms): 108 to 932 s each on 8 vCPUs (AMD EPYC).", "search for the step's paths with the learned potential PET-MAD and D3(BJ) (164 atoms): 8,009 s on 16 vCPUs (Intel Xeon).", "r²SCAN+rVV10 relaxation, with the learned potential PET-MAD choosing the steps, 13 runs (135 to 164 atoms): 49 to 618 s each on 16 vCPUs (AMD EPYC, AMD EPYC 9755, Intel Xeon).", "r²SCAN+rVV10 single point, with a search for lower electronic states, 15 runs (135 to 164 atoms): 111 to 1,056 s each on 16 vCPUs (AMD EPYC, AMD EPYC 9755, Intel Xeon).", "r²SCAN+rVV10 relaxation of a molecule in the DFT code, with the learned potential PET-MAD choosing the steps, 2 runs (29 atoms): 73 to 370 s each on 16 vCPUs (AMD EPYC).", "r²SCAN+rVV10 single point of a molecule in the DFT code, with a search for lower electronic states, 2 runs (29 atoms): 47 s each on 16 vCPUs (AMD EPYC).", "r²SCAN+rVV10 search for saddles and their ends in the DFT code, with the learned potential PET-MAD choosing the steps (164 atoms): 2,811 s on 16 vCPUs (AMD EPYC).", "r²SCAN+rVV10 relaxation of a molecule in the DFT code, with the learned potential PET-MAD choosing the steps, 2 runs (16 atoms): 56 to 137 s each on 8 vCPUs (AMD EPYC, Intel Xeon).", "r²SCAN+rVV10 single point of a molecule in the DFT code, with a search for lower electronic states, 3 runs (16 atoms): 53 to 123 s each on 8 vCPUs (AMD EPYC, Intel Xeon).", "rev-vdW-DF2 single point of a molecule in the DFT code, with a search for lower electronic states, 2 runs (29 atoms): 32 to 41 s each on 16 vCPUs (AMD EPYC).", "RPBE single point of a molecule in the DFT code, with a search for lower electronic states, 2 runs (29 atoms): 17 to 22 s each on 16 vCPUs (AMD EPYC, Intel Xeon).", "HSE06-D3(BJ) single point of a molecule in the DFT code, with a search for lower electronic states, 4 runs (16 to 29 atoms): 10 to 19 s each on one H200.", "ωB97M-V single point of a molecule in the DFT code, with a search for lower electronic states, 2 runs (16 to 29 atoms): 19 to 26 s each on one H100.", "rev-vdW-DF2 single point of a molecule in the DFT code, with a search for lower electronic states, 2 runs (16 atoms): 34 to 44 s each on 8 vCPUs (AMD EPYC).", "RPBE single point of a molecule in the DFT code, with a search for lower electronic states, 2 runs (16 atoms): 20 to 27 s each on 8 vCPUs (AMD EPYC).", "rev-vdW-DF2 single point, with a search for lower electronic states, 3 runs (135 to 164 atoms): 48 to 182 s each on 16 vCPUs (AMD EPYC, Intel Xeon, Intel Xeon 6975P-C).", "RPBE single point, with a search for lower electronic states, 3 runs (135 to 164 atoms): 39 to 117 s each on 16 vCPUs (AMD EPYC, AMD EPYC 9755).", "HSE06-D3(BJ) single point, with a search for lower electronic states, 2 runs (135 to 148 atoms): 21 s each on one H200.", "ωB97M-V single point, with a search for lower electronic states, 2 runs (135 to 164 atoms): 58 to 76 s each on one H100.", "rev-vdW-DF2 single points on 3 structures in the DFT code, with a search for lower electronic states (164 atoms): 1,241 s on 16 vCPUs (Intel Xeon).", "RPBE single points on 3 structures in the DFT code, with a search for lower electronic states (164 atoms): 698 s on 16 vCPUs (Intel Xeon).", "HSE06-D3(BJ) single points on 3 structures in the DFT code, with a search for lower electronic states (164 atoms): 2,271 s on 16 vCPUs (AMD EPYC).", "a run of the DFT code that needed more memory (148 atoms): 775 s on 16 vCPUs (AMD EPYC).", "ωB97M-V single points on 3 structures in the DFT code, with a search for lower electronic states (164 atoms): 4,682 s on 32 vCPUs (Intel Xeon).", "r²SCAN+rVV10 force constants by finite differences in the DFT code, 5 runs (29 to 164 atoms): 433 to 2,772 s each on 16 vCPUs (AMD EPYC, Intel Xeon).", "r²SCAN+rVV10 force constants by finite differences in the DFT code (16 atoms): 155 s on 8 vCPUs (AMD EPYC).", "search for bound states with the learned potential PET-MAD and D3(BJ) (164 atoms): 808 s on 16 vCPUs (AMD EPYC).", "HSE06-D3(BJ) single point, with a search for lower electronic states (164 atoms): 30 s on one H100.", "search for low forms with the learned potential PET-MAD and D3(BJ) (148 atoms): 1,600 s on 16 vCPUs (Intel Xeon).", "ωB97M-V single point, with a search for lower electronic states (148 atoms): 66 s on one H200.", "r²SCAN+rVV10 relaxation of a molecule in the DFT code, with the learned potential OrbMol-v2 choosing the steps, 2 runs (16 to 29 atoms): 28 to 823 s each on 16 vCPUs (AMD EPYC).", "ωB97M-V single point of a molecule in the DFT code, with a search for lower electronic states, 2 runs (16 to 29 atoms): 23 to 29 s each on one H200."]}